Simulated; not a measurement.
{"formula": "NaCuZrTe3", "space_group": "Pnma", "property": "refractive index and optical absorption", "method": {"name": "r²SCAN with spin–orbit coupling, by independent particles, with the shift that would give HSE06's gap without the coupling, and without excitons, local fields or phonons", "program": "dft"}, "notes": ["Optical spectrum by independent particles, in the DFT code with r²SCAN and spin–orbit coupling, on the structure that r²SCAN+rVV10 relaxed, without excitons, local fields or phonons. Each transition is smeared by 0.1 eV, which limits how well an onset is placed.", "The remaining notes are on the crystal's structure and ground state.", "r²SCAN+rVV10 puts Cu's and Ag's filled d levels too high, so such a compound's gap is typically 0.6 to 1.1 eV too narrow, and can close.", "With spin–orbit coupling a gap in r²SCAN+rVV10 is usually too narrow, so it needn't be nearer the real one than the gap without."], "caution": "Some of these results are doubtful; see the notes after them.", "structure": {"cell": {"a": 14.403, "b": 4.078, "c": 11.009}, "sites": [["Na", "4c", 0.2256, 0.25, 0.0506], ["Cu", "4c", 0.4928, 0.25, 0.5915], ["Zr", "4c", 0.0093, 0.25, 0.318], ["Te", "4c", 0.1053, 0.25, 0.5623], ["Te", "4c", 0.3584, 0.25, 0.7509], ["Te", "4c", 0.3922, 0.25, 0.386]], "relaxed_in": "r²SCAN+rVV10", "starting_structure": "a calculated one from the Materials Project"}, "values": {"refractive_index_at_589_nm": null, "onset_of_direct_absorption_at_1_per_μm_eV": null}, "ground_state": {"method": "r²SCAN+rVV10", "program": "dft", "energy_above_hull_meV_per_atom": 0, "magnetic_order": "none"}, "notes_on_the_results": {"notes": ["Since the unshifted direct gap with the coupling is so narrow, none of the figures in these notes is given as a value.", "Every transition is moved up by 0.34 eV, which without the coupling would make the least direct gap 0.52 eV, as in HSE06. The coupling narrows r²SCAN's least direct gap by 0.12 eV, to 0.05 eV, which the shift makes 0.39 eV. It narrows r²SCAN's band gap by 0.12 eV, and the same change turns the 0.52 eV in HSE06 into 0.39 eV.", "Averaged over polarisations, absorption reaches 1 per μm (10⁴ cm⁻¹) at 0.53 eV, which is 0.13 eV above the band gap of 0.39 eV, and 10 per μm at 1.73 eV. At 589 nm (2.10 eV) it is 27 per μm.", "Some polarisation reaches 1 per μm at 0.48 eV, and at 0.70 eV all of them do, a spread of 0.22 eV. By axis, it is first reached at 0.70 eV along a, 0.48 eV along b and 0.69 eV along c.", "Up to 7 eV, the mean ε₂, smoothed by 0.1 eV, has peaks of 4.8 at 1.2 eV, 12 at 2.3 eV and 9.3 at 5.1 eV.", "With the ions held, the mean permittivity is 12.77 in the static limit, for a long-wave index of 3.57 and a birefringence of 0.924. At 589 nm the mean refractive index is 3.95 (3.39 along a, 3.95 along b and 4.46 along c), with a birefringence of 1.070. That photon's energy lies above the direct gap, so the index there is the real part of a complex one, and can change fast with the wavelength. The mean index doesn't rise from 656 nm to 486, where it is 3.84 and 2.92, so it has no Abbe number.", "Sunlight (AM1.5G) offers 67.0 mA/cm² above the band gap of 0.39 eV, of which a film 500 nm thick on a mirror, with no reflection at its front, absorbs 64.9. With only the radiative loss of a perfect absorber with that gap, the film's efficiency would be 9.1%.", "Without the coupling, by the same functional and shift, absorption would reach 1 per μm at 0.72 eV, which is 0.20 eV above its band gap of 0.52 eV; the spread between polarisations would be 0.38 eV; at 589 nm the absorption would be 23 per μm and the index 4.04; the film's efficiency would be 14.0%.", "The shift exceeds the unshifted direct gap with the coupling, so the strength of the absorption near the edge is uncertain. With the coupling the unshifted direct gap is under 0.15 eV. In this sum one k-point at so narrow a gap stands for its whole cell of the mesh, or is missed, so the absorption near the edge and the permittivity can be out several times over.", "The remaining notes are on the crystal's structure and ground state.", "Spin–orbit coupling takes the ground state's density of states at the Fermi level from 0.00 to 0.03 per eV per atom."], "on_the_method": {"known_error": "Our tests don't cover a spectrum that fails its checks."}}, "run_times": {"this_property": ["r²SCAN single point (24 atoms, 20 k-points): 23 s on 4 vCPUs (AMD EPYC).", "r²SCAN single point (24 atoms, 56 k-points): 13 s on 16 vCPUs (AMD EPYC).", "r²SCAN single point with band energies (24 atoms, 40 k-points, bands at 74 k-points): 28 s on 16 vCPUs (AMD EPYC).", "r²SCAN single point with band energies (24 atoms, 40 k-points, bands at 4 k-points): 35 s on 4 vCPUs (Intel Xeon).", "HSE06 single point with band energies, 2 runs (24 atoms, 24 k-points): 48 s (bands at 4 k-points) and 55 s (bands at 2 k-points) on 32 vCPUs.", "HSE06 single point (24 atoms, 24 k-points): 33 s on 32 vCPUs (Intel Xeon).", "r²SCAN+SOC single point with band energies (24 atoms, 24 k-points, with a search for the band edges over many further k-points): 40 s on 16 vCPUs (AMD EPYC).", "r²SCAN+SOC ground state and band symmetries (24 atoms, 48 k-points): 9.8 min on 16 vCPUs (AMD EPYC).", "r²SCAN+SOC single point with independent-particle optics (24 atoms, 72 k-points, 576-point k-mesh for the optics, 624 bands): 19 min on 16 vCPUs (AMD EPYC).", "r²SCAN single point with independent-particle optics, 2 runs (24 atoms, 312 bands): 98 s (60 k-points, 30-point k-mesh for the optics, k·p interpolation between the k-points) and 2.7 min (72 k-points, 576-point k-mesh for the optics) on 16 vCPUs (AMD EPYC).", "Together these used 11 vCPU-hours."]}}